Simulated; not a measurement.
{"formula": "Ba3AgSbO6", "space_group": "R-3c", "property": "Mössbauer parameters", "of": {"nucleus": "121Sb"}, "method": {"name": "r²SCAN", "program": "dft", "known_error": "In our tests its isomer shifts missed 16 measured ones by 0.5 mm/s on average, and its quadrupole couplings missed 83 measured ones of various elements, three of them Sb's, by 10% in the median."}, "notes": ["The parameters are for atoms at rest. Velocities are for the γ ray of 37.13 keV. The coupling is eQVzz, for the ground level's tabulated quadrupole moment Q of −543 mb (Stone, IAEA, INDC(NDS)-0833, 2021).", "The isomer shift is against InSb, from the density at the nucleus by a straight line that is fitted to the measured shifts of 16 sites. In our tests that line put InSb itself at +0.47 mm/s, and not at zero. How well it ranks similar crystals hasn't been tested.", "Spin–orbit coupling is left out, which can move the gradients at and beside Sb. In our tests it moved some heavy elements' by next to nothing, and Bi's in Bi₂Se₃ by over half.", "The remaining notes are on the crystal's structure and ground state.", "r²SCAN puts Cu's and Ag's filled d levels too high, so such a compound's gap is typically 0.8 to 1.5 eV too narrow, and can close."], "values": {"sites": {"Sb": {"isomer_shift_mm_per_s": 7.46, "quadrupole_coupling_mm_per_s": -0.34, "Vzz_1e21_V_per_m2": 0.78, "asymmetry": 0, "Vzz_axis": "along c"}}}, "structure": {"cell": {"a": 10.209, "c": 12.312}, "sites": [["Ag", "6a", 0, 0, 0.25], ["Ba", "18e", 0.3474, 0, 0.25], ["Sb", "6b", 0, 0, 0], ["O", "36f", 0.0161, 0.1686, 0.4051]], "relaxed_in": "r²SCAN", "starting_structure": "a guess, made by putting other elements into another crystal's structure, and relaxing or resizing it with learned potentials"}, "ground_state": {"method": "r²SCAN", "program": "dft", "energy_above_hull_meV_per_atom": 0, "magnetic_order": "none"}, "notes_on_the_results": {"notes": ["By Löwdin's projections, Sb's valence shell holds 0.99 s and 1.85 p electrons, of which the p orbital along the axis of Vzz holds 0.62 electrons, and the two across it 0.61 each on average. These counts move charge from anions to cations, so they compare only between sites with like neighbours, and to about 0.03 electron. In our tests an imbalance of under 0.2 electron followed the gradient poorly. In a few test crystals an s electron was worth about −19 mm/s of shift, and a p electron +1."]}, "run_times": {"this_property": ["r²SCAN single point with electric field gradients (22 atoms, 108 k-points): 14 s on 4 vCPUs (AMD EPYC).", "r²SCAN single point (22 atoms, 108 k-points): 24 s on 4 vCPUs (AMD EPYC).", "Together these used 2.5 vCPU-minutes."]}}